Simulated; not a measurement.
{"material": "amorphous SiO₂/largely crystalline HfO₂ with an oxide layer of 75% Nb and 25% Th", "family": "dipole layers between amorphous silica and largely crystalline hafnia", "design": {"dopant": "Nb", "codopant": "Th", "share": 25}, "added_cations_1e14_per_cm2": {"Nb": 5.44, "Th": 1.81}, "method": "Learned potentials made this structure. NEP89 quenched the two films, and PET-MAD relaxed them, and then, with every mass set to 25 u, melted the middle of the stack at 5000 K, held it at 3200 K for 4.5 ps, cooled it to 1400 K in 9 ps and then to 100 K, and relaxed it. r²SCAN at 500 eV (PAW, Γ point, dipole correction) then relaxed it for up to 12 steps, towards 0.12 eV/Å. Atoms tagged 0 stayed where the potentials put them, and those tagged 2 moved as one body. The undoped stacks' and crystalline oxides' values were calculated beforehand in the DFT code, with the same PAW files. A threshold shift is the vacuum step of a blank, which is the same stack with a layer of HfO₂, less this stack's.", "check_against_measurements": "This method missed its check: for six elements, differences between mean shifts were 0.32 V off, where 0.25 was allowed and predicting no change gives 0.44. That supports a large change's direction, and not its size. The other quantities are unchecked. No measured shift was compared for Nb. No measured shift was compared for Th.", "limits": "There is no silicon channel, gate metal or fixed charge, and the layer was put at the interface by hand. The potentials have no explicit long-range electrostatics. PET-MAD's energies favour large dipoles more than r²SCAN's do, so it probably exaggerates differences between layers. The slab's free faces can set its gap. The melt's height is fixed by an assumed volume for each oxide, which the added thickness mostly repeats.", "note": "This is one small glass. Its step scatters from glass to glass by 0.6 to 1.2 V, depending on the layer, so only the mean of many is a prediction. A state's shares are as the DFT code divides it among the atoms, and another division would give other shares.", "zero_of_the_shifts": "The blank only adds HfO₂ to HfO₂, which should shift nothing, yet its vacuum step lies 0.26 ± 0.05 V from that of the stack with no layer, for an unknown cause. So the zero of these shifts is unsure by about that much, and those from the blank were mostly more negative than the measured ones. This layer's mean shift is negative from the blank and positive from the stack with no layer, so the calculation doesn't show which way it moves a threshold.", "threshold_shift_of_all_cells_V": {"mean": -0.131, "standard_error": 0.058, "cells": 126, "mean_from_the_stack_with_no_layer": 0.15}, "r2SCAN": {"vacuum_step_hafnia_less_silica_eV": 0.454, "slab_gap_eV": 2.433, "highest_filled_state_shares": {"O": 0.95, "Si": 0.0, "Hf": 0.05, "Nb": 0.0, "Th": 0.0}, "lowest_empty_state_shares": {"O": 0.35, "Si": 0.02, "Hf": 0.04, "Nb": 0.58, "Th": 0.0}, "threshold_shift_V": -2.378, "largest_force_left_eV_per_angstrom": 0.1, "dopants": {"Nb": {"effective_coordination_number": 4.58, "oxygen_bond_angstrom": 1.902, "share_of_its_oxygens_on_Si": 0.16, "share_of_its_oxygens_on_Hf": 0.64}, "Th": {"effective_coordination_number": 5.23, "oxygen_bond_angstrom": 2.309, "share_of_its_oxygens_on_Si": 0.33, "share_of_its_oxygens_on_Hf": 0.58}}, "Si_O_Si_bridges": 44, "oxygens_on_one_Si": 8, "O_O_bonds": 0}, "structure_from_the_learned_potentials": {"cell_angstrom": [10.5, 10.5, 30.0], "elements": "O O O O O Si O Si O O O O Si O Si O Si O Si O O O O Si O Si Si Si O Si O O O Si O Si Si O Si Si O O Si O O Si O Si O O O O O O O Si Si O O O O Si O O O O O O Si O O Si O O O O Hf O Hf Hf Hf Hf O O O O O O O Hf O O O O O O Hf O Hf Hf O O O O O O Hf O O O O Hf O Hf O O O Hf O Hf O O O O Hf O O O O O Hf Hf Hf O O Hf Hf O O Hf O Hf Hf Hf O Nb O O Nb Nb Nb O O O O Nb O O O Th O O O O O O Th O O O Nb", "tags": "111010001010100110011111111010010001111111010010001100111010000001000010112111222221212221211121221211112122112121212222221122122212111112112112111111111111111111111111111", "positions_angstrom": [[4.294, 1.87, 10.484], [2.572, 7.652, 10.111], [6.206, 6.136, 12.414], [7.817, 4.798, 8.224], [0.44, 4.618, 12.152], [1.522, 1.25, 6.473], [5.402, 3.393, 7.967], [4.64, 0.647, 6.604], [9.883, 0.304, 15.617], [2.52, 8.545, 5.653], [4.021, 4.457, 10.02], [1.077, 5.396, 6.954], [4.538, 0.48, 9.691], [9.558, 6.74, 8.185], [8.636, 4.002, 7.068], [9.649, 1.127, 9.903], [3.209, 7.54, 11.61], [3.071, 0.876, 6.359], [10.462, 2.067, 8.827], [1.647, 0.205, 13.711], [4.586, 8.356, 11.672], [7.557, 6.722, 10.049], [5.61, 10.28, 13.123], [9.34, 4.966, 11.929], [2.158, 4.244, 15.931], [1.16, 9.419, 12.899], [5.543, 0.952, 14.242], [1.106, 8.886, 6.371], [8.452, 3.875, 12.697], [4.436, 5.568, 5.972], [0.708, 10.421, 5.91], [0.826, 3.109, 9.791], [4.964, 9.688, 5.971], [10.241, 6.297, 6.766], [1.336, 2.779, 5.868], [5.799, 9.385, 11.822], [4.864, 5.337, 12.88], [8.898, 0.398, 12.574], [4.037, 3.294, 11.144], [10.039, 0.724, 11.455], [2.172, 8.209, 12.656], [9.33, 4.915, 10.292], [2.011, 4.146, 6.5], [0.534, 9.939, 11.46], [1.316, 8.785, 7.997], [4.153, 4.334, 8.452], [2.552, 3.225, 11.866], [5.995, 3.208, 6.443], [0.04, 7.7, 5.988], [4.352, 5.691, 7.593], [8.82, 6.456, 12.325], [10.385, 8.735, 13.754], [7.597, 3.036, 6.337], [9.241, 5.176, 6.098], [3.128, 10.157, 9.649], [1.007, 3.326, 11.343], [7.397, 6.945, 11.671], [9.753, 3.099, 7.809], [7.184, 8.532, 11.948], [5.626, 4.54, 5.578], [3.855, 8.33, 7.892], [4.02, 8.399, 6.262], [4.667, 7.1, 5.526], [5.421, 1.825, 5.839], [1.115, 1.322, 8.018], [5.761, 10.261, 10.468], [2.792, 3.655, 7.853], [5.012, 0.698, 8.189], [2.661, 8.774, 8.914], [3.067, 4.83, 5.458], [3.578, 6.057, 12.136], [8.626, 5.834, 9.154], [6.169, 5.685, 20.821], [7.447, 4.708, 15.245], [2.401, 2.173, 24.54], [2.474, 9.668, 16.957], [4.159, 5.13, 20.174], [9.06, 6.31, 16.237], [7.651, 8.57, 24.114], [2.399, 5.984, 23.018], [0.65, 8.571, 24.116], [0.651, 3.32, 24.116], [7.651, 7.097, 22.726], [9.203, 5.821, 20.896], [0.65, 9.822, 22.531], [0.662, 10.274, 19.269], [0.651, 1.849, 22.726], [5.902, 7.425, 24.54], [0.651, 4.572, 22.533], [4.18, 1.435, 20.222], [9.398, 9.864, 24.487], [7.906, 5.356, 18.78], [2.39, 5.755, 20.899], [4.371, 2.796, 16.733], [9.4, 2.173, 24.539], [9.315, 0.737, 20.92], [4.151, 8.57, 24.117], [7.65, 1.848, 22.725], [3.907, 0.664, 16.871], [5.9, 5.984, 23.018], [5.943, 0.747, 20.918], [7.54, 2.372, 16.437], [6.472, 8.649, 20.261], [4.862, 9.241, 17.624], [2.4, 7.424, 24.542], [5.724, 6.644, 16.271], [5.899, 0.735, 23.015], [9.4, 7.423, 24.541], [2.375, 0.903, 20.978], [0.549, 6.577, 19.06], [4.148, 4.57, 22.534], [7.607, 10.273, 20.321], [7.65, 9.821, 22.53], [6.804, 9.377, 17.065], [4.148, 9.82, 22.532], [5.643, 0.239, 15.724], [2.398, 9.865, 24.49], [2.4, 0.735, 23.016], [0.651, 7.098, 22.727], [9.4, 0.735, 23.014], [5.9, 2.174, 24.54], [5.9, 4.616, 24.492], [2.331, 8.391, 19.47], [9.996, 3.034, 14.841], [7.65, 3.32, 24.116], [4.15, 1.848, 22.727], [7.431, 7.658, 17.945], [4.15, 7.096, 22.73], [7.648, 4.571, 22.533], [2.397, 4.615, 24.493], [7.943, 4.114, 20.48], [9.401, 5.984, 23.017], [7.557, 7.098, 19.998], [1.805, 3.263, 19.98], [0.344, 1.869, 18.206], [0.709, 0.141, 17.231], [0.552, 1.6, 20.26], [9.4, 4.613, 24.489], [3.287, 4.698, 18.325], [4.193, 5.042, 16.41], [5.901, 9.866, 24.489], [0.62, 4.88, 20.265], [2.052, 3.111, 17.844], [4.15, 3.319, 24.117], [7.329, 2.667, 19.282], [6.289, 2.617, 17.73], [4.067, 1.634, 14.255], [0.018, 8.571, 17.501], [3.507, 8.0, 18.114], [0.286, 8.437, 19.348], [8.18, 3.2, 14.56], [5.942, 4.515, 17.479], [6.892, 1.823, 13.996], [2.892, 6.798, 16.742], [9.75, 3.318, 20.523], [9.045, 9.928, 14.283], [7.721, 9.095, 15.21], [4.784, 3.253, 20.038], [2.977, 1.352, 18.556], [0.608, 6.054, 16.759], [0.453, 4.4, 18.094], [5.386, 1.032, 18.34], [5.042, 3.813, 12.266], [0.331, 2.033, 12.087], [1.979, 1.544, 16.263], [4.487, 5.113, 14.413], [1.908, 2.392, 14.274], [4.565, 6.813, 19.02], [7.876, 10.358, 18.303], [9.108, 8.49, 20.22], [7.3, 5.92, 16.927]]}, "structure_after_r2SCAN": {"cell_angstrom": [10.5, 10.5, 30.0], "elements": "O O O O O Si O Si O O O O Si O Si O Si O Si O O O O Si O Si Si Si O Si O O O Si O Si Si O Si Si O O Si O O Si O Si O O O O O O O Si Si O O O O Si O O O O O O Si O O Si O O O O Hf O Hf Hf Hf Hf O O O O O O O Hf O O O O O O Hf O Hf Hf O O O O O O Hf O O O O Hf O Hf O O O Hf O Hf O O O O Hf O O O O O Hf Hf Hf O O Hf Hf O O Hf O Hf Hf Hf O Nb O O Nb Nb Nb O O O O Nb O O O Th O O O O O O Th O O O Nb", "tags": "111010001010100110011111111010010001111111010010001100111010000001000010112111222221212221211121221211112122112121212222221122122212111112112112111111111111111111111111111", "positions_angstrom": [[4.303, 1.883, 10.471], [2.598, 7.665, 10.115], [6.268, 6.154, 12.375], [7.817, 4.798, 8.224], [0.505, 4.673, 12.091], [1.522, 1.25, 6.473], [5.402, 3.393, 7.967], [4.64, 0.647, 6.604], [10.057, 0.388, 15.619], [2.52, 8.545, 5.653], [4.03, 4.472, 10.012], [1.077, 5.396, 6.954], [4.551, 0.486, 9.697], [9.558, 6.74, 8.185], [8.636, 4.002, 7.068], [9.652, 1.14, 9.906], [3.277, 7.59, 11.606], [3.071, 0.876, 6.359], [10.462, 2.067, 8.827], [1.689, 0.317, 13.665], [4.657, 8.396, 11.637], [7.574, 6.738, 10.03], [5.69, 10.363, 13.082], [9.396, 5.001, 11.889], [2.281, 4.357, 15.891], [1.246, 9.503, 12.885], [5.651, 1.042, 14.203], [1.106, 8.886, 6.371], [8.518, 3.898, 12.621], [4.436, 5.568, 5.972], [0.708, 10.421, 5.91], [0.85, 3.122, 9.753], [4.964, 9.688, 5.971], [10.241, 6.297, 6.766], [1.336, 2.779, 5.868], [5.865, 9.431, 11.808], [4.927, 5.371, 12.853], [8.961, 0.426, 12.607], [4.059, 3.309, 11.136], [10.071, 0.752, 11.463], [2.28, 8.305, 12.651], [9.372, 4.93, 10.254], [2.011, 4.146, 6.5], [0.59, 9.984, 11.438], [1.316, 8.785, 7.997], [4.153, 4.334, 8.452], [2.577, 3.242, 11.836], [5.995, 3.208, 6.443], [0.04, 7.7, 5.988], [4.352, 5.691, 7.593], [8.89, 6.5, 12.276], [10.512, 8.778, 13.753], [7.597, 3.036, 6.337], [9.241, 5.176, 6.098], [3.141, 10.161, 9.638], [1.034, 3.352, 11.306], [7.453, 6.979, 11.654], [9.753, 3.099, 7.809], [7.24, 8.566, 11.92], [5.626, 4.54, 5.578], [3.855, 8.33, 7.892], [4.02, 8.399, 6.262], [4.667, 7.1, 5.526], [5.421, 1.825, 5.839], [1.115, 1.322, 8.018], [5.802, 10.292, 10.44], [2.792, 3.655, 7.853], [5.012, 0.698, 8.189], [2.661, 8.774, 8.914], [3.067, 4.83, 5.458], [3.635, 6.103, 12.122], [8.626, 5.834, 9.154], [6.416, 5.857, 20.748], [7.644, 4.822, 15.149], [2.66, 2.344, 24.469], [2.656, 9.819, 16.882], [4.41, 5.274, 20.104], [9.262, 6.451, 16.154], [7.91, 8.742, 24.042], [2.658, 6.155, 22.947], [0.91, 8.743, 24.044], [0.91, 3.491, 24.044], [7.91, 7.269, 22.654], [9.445, 5.991, 20.806], [0.909, 9.993, 22.46], [0.934, 10.407, 19.263], [0.91, 2.02, 22.654], [6.161, 7.597, 24.468], [0.91, 4.743, 22.461], [4.44, 1.565, 20.138], [9.658, 10.036, 24.415], [8.144, 5.551, 18.695], [2.656, 5.9, 20.83], [4.637, 2.949, 16.67], [9.659, 2.344, 24.468], [9.568, 0.902, 20.865], [4.41, 8.742, 24.045], [7.909, 2.019, 22.654], [4.091, 0.82, 16.735], [6.159, 6.155, 22.946], [6.224, 0.939, 20.839], [7.778, 2.442, 16.318], [6.702, 8.847, 20.117], [5.037, 9.388, 17.547], [2.659, 7.595, 24.47], [5.911, 6.734, 16.162], [6.159, 0.906, 22.944], [9.66, 7.595, 24.469], [2.642, 1.08, 20.903], [0.868, 6.746, 19.022], [4.408, 4.741, 22.463], [7.875, 10.441, 20.281], [7.909, 9.992, 22.458], [6.994, 9.641, 17.116], [4.408, 9.992, 22.461], [5.897, 0.367, 15.674], [2.657, 10.037, 24.418], [2.659, 0.906, 22.945], [0.91, 7.27, 22.655], [9.66, 0.907, 22.943], [6.16, 2.346, 24.469], [6.159, 4.787, 24.42], [2.612, 8.568, 19.437], [10.146, 3.098, 14.709], [7.91, 3.491, 24.044], [4.41, 2.019, 22.655], [7.593, 7.835, 17.851], [4.409, 7.268, 22.658], [7.907, 4.742, 22.461], [2.657, 4.786, 24.421], [8.198, 4.291, 20.41], [9.66, 6.156, 22.945], [7.775, 7.272, 19.909], [2.034, 3.416, 19.924], [0.553, 2.007, 18.196], [0.895, 0.255, 17.234], [0.797, 1.756, 20.232], [9.659, 4.785, 24.418], [3.503, 4.827, 18.259], [4.438, 5.18, 16.396], [6.16, 10.037, 24.417], [0.867, 5.04, 20.219], [2.229, 3.26, 17.804], [4.41, 3.491, 24.045], [7.57, 2.865, 19.17], [6.527, 2.744, 17.642], [4.129, 1.588, 14.387], [0.248, 8.699, 17.524], [3.721, 8.141, 18.048], [0.549, 8.581, 19.376], [8.282, 3.275, 14.517], [6.207, 4.655, 17.411], [6.884, 2.031, 13.88], [3.1, 6.943, 16.665], [9.983, 3.479, 20.482], [9.196, 9.978, 14.327], [7.888, 9.167, 15.271], [5.021, 3.39, 19.932], [3.259, 1.525, 18.459], [0.837, 6.226, 16.736], [0.641, 4.566, 18.08], [5.678, 1.119, 18.212], [5.068, 3.84, 12.238], [0.348, 2.08, 12.045], [2.12, 1.685, 16.249], [4.581, 5.162, 14.381], [1.916, 2.537, 14.297], [4.806, 6.927, 18.902], [8.217, 10.548, 18.274], [9.342, 8.637, 20.192], [7.522, 6.106, 16.855]]}, "run_times": ["melt and quench of 2 cells with the learned potential PET-MAD, 64 runs (171 atoms): 2,318 to 5,538 s each on 4 vCPUs (AMD EPYC, Intel Xeon).", "r²SCAN relaxation, 128 runs (171 atoms): 137 to 704 s each on 16 vCPUs (AMD EPYC, Intel Xeon).", "HSE06 single point, 4 runs (171 atoms): 494 to 1,164 s each on 16 vCPUs (AMD EPYC, Intel Xeon)."]}